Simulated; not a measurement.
{"formula": "RbRhF4", "space_group": "I4/mcm", "property": "refractive index and optical absorption", "method": {"name": "r²SCAN by independent particles, moved to HSE06's gap, without excitons, local fields, phonons or spin–orbit coupling", "program": "dft"}, "notes": ["If this gap lies between the filled and the empty d levels of Rh, excitations within that shell can absorb light far below it.", "The onsets share the error of HSE06's gap. In our tests on 13 compounds of Ru, Rh or Os without moments, to which it gave under 2.3 eV, HSE06's gap was always wider than the measured one, by 0.35 eV on average."], "caution": "Some of these results are doubtful; see the notes after them.", "structure": {"cell": {"a": 5.333, "c": 13.088}, "sites": [["Rb", "4b", 0, 0.5, 0.25], ["Rh", "4c", 0, 0, 0], ["F", "8f", 0, 0, 0.1502], ["F", "8h", 0.1667, 0.6667, 0]], "relaxed_in": "r²SCAN", "starting_structure": "a calculated one, made by putting other elements into a structure from the Materials Project or the Crystallography Open Database and relaxing it with the learned potential PET-OMat"}, "values": {"refractive_index_at_long_wavelengths": 1.72, "electronic_permittivity": 2.97, "refractive_index_at_589_nm": 1.79, "refractive_index_at_589_nm_by_polarisation": {"across c": 1.84, "along c": 1.67}, "birefringence_at_long_wavelengths": 0.109, "birefringence_at_589_nm": 0.17, "abbe_number": 13, "onset_of_direct_absorption_at_1_per_μm_eV": 3.55, "onset_above_band_gap_eV": 0.79, "onset_of_direct_absorption_at_10_per_μm_eV": 3.57, "direct_absorption_at_589_nm_per_μm": 0, "efficiency_of_an_ideal_solar_cell_0.5_μm_thick_by_direct_absorption_percent": 0.9}, "ground_state": {"method": "r²SCAN", "program": "dft", "energy_above_hull_meV_per_atom": 14, "magnetic_order": "none"}, "notes_on_the_results": {"notes": ["The shift to HSE06's gap, of 1.71 eV, is probably set by d or f levels. It would then be false for the other transitions, and this spectrum far from the real one.", "Every transition is moved up by 1.71 eV, which makes the least direct gap 2.76 eV, as in HSE06. That is also its band gap.", "The transition across r²SCAN's least direct gap, at Γ, is forbidden or nearly so: its Kane energy 2|p|²/m is under 0.01 eV. No transition at that point up to 3.0 eV higher has a mean Kane energy of 1 eV.", "Direct absorption that is under 1 per μm, but can still matter in a thick piece, begins at the least direct gap of 2.76 eV.", "Some polarisation reaches 1 per μm at 3.54 eV, and at 4.62 eV all of them do, a spread of 1.07 eV. By axis, it is first reached at 3.54 eV across c and 4.62 eV along c.", "Up to 10 eV, the mean ε₂, smoothed by 0.1 eV, has peaks of 3.4 at 3.7 eV, 2.7 at 8.1 eV and 4.3 at 8.8 eV.", "Sunlight (AM1.5G) offers 3.5 mA/cm² above the band gap of 2.76 eV, of which a film 500 nm thick on a mirror, with no reflection at its front, absorbs 0.4. With only the radiative loss of a perfect absorber with that gap, a film's efficiency would be 0.9%. That is as uncertain as the absorption near the edge.", "The shift exceeds the gap that it corrects, so the strength of the absorption near the edge is uncertain.", "Spin–orbit coupling, which is left out, narrows the band gap by 0.07 eV, and may move the onsets by as much. The Abbe number would be lower, with the edge so near to blue light.", "The remaining notes are on the crystal's structure and ground state.", "Another structure of this formula, one from Alexandria in space group C2/c, lies 13 meV per atom below the crystal.", "In our tests on compounds of Rh, Ir, Pd, Pt or Au with oxygen or a halogen, so narrow a gap in r²SCAN was typically 45 to 65% narrower than HSE06's, which may itself be too wide."], "on_the_method": {"known_error": "In our test on pyrite, in which so large a shift was set by d levels, this method put the edge of absorption over 1 eV too high."}}, "run_times": {"this_property": ["HSE06 single point with band energies (12 atoms, 75 k-points, bands at 5 k-points): 20 s on 16 vCPUs (Intel Xeon).", "r²SCAN single point with independent-particle optics (12 atoms, 147 k-points, 103 bands, k·p interpolation between the k-points): 57 s on 4 vCPUs (Intel Xeon).", "r²SCAN single point with independent-particle optics (12 atoms, 147 k-points, 1 k-point for the optics, 27 empty bands): 18 s on 4 vCPUs (Intel Xeon).", "Together these used 10 vCPU-minutes."]}}